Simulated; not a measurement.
{"formula": "Y2Ni6B", "space_group": "Fm-3m", "property": "optical response and colour of a metal", "method": {"name": "r²SCAN", "program": "dft", "known_error": "In our tests on 21 metals, its reflectance near 633 nm missed the measured one by 4 percentage points in the median, but by 19 to 28 in copper, TiN and AuAl₂, and in an earlier test by 38 in VN."}, "notes": ["The spectrum is that of independent particles, without local fields or spin–orbit coupling. The free electrons' damping isn't calculated, but taken as 0.1 eV. The transitions between bands are smeared by 0.1 eV, and their lifetimes, which would smooth peaks and dips, are left out.", "A reflectance is a flat surface's at normal incidence, and the colour is that of its mirror reflection in daylight. They and ε are means over polarisations. The film is free-standing and has that mean ε, and the sunlight is AM1.5G. The sphere is far smaller than the wavelength, and a value for a range is a mean over photon energy. The dip is the lowest clear local minimum from 390 to 750 nm, and its place is only rough.", "These are the figures of the magnetic order that is given, and can change much with that order. The plasma energy and colour can be far off if the moments are false.", "The lowest plasmon is taken as the first energy at which ε₁ rises through zero with an ε₂ under 2, or under 5 if that zero is sharp. The strongest peak of energy loss can lie far higher. Over 8 eV ε₁ often grazes zero, so the plasmon can be many eV wide, and another zero could have counted. Its energy hasn't been tested against measurement."], "caution": "The crystal's structure or ground state is in some doubt; see the notes after the results.", "structure": {"cell": {"a": 7.773}, "sites": [["Y", "8c", 0.25, 0.25, 0.25], ["Ni", "24e", 0.2606, 0, 0], ["B", "4a", 0, 0, 0]], "relaxed_in": "r²SCAN", "starting_structure": "a guess, made by putting other elements into a known structure and scaling its cell"}, "values": {"unscreened_plasma_energy_of_free_electrons_eV": 1.71, "lowest_plasmon_eV": 15.23, "interband_onset_eV": null, "reflectance_percent": {"450 nm": 50, "550 nm": 57, "633 nm": 55, "650 nm": 55}, "permittivity_at_633_nm": {"ε1": 2.2, "ε2": 24}, "dip_in_reflectance": {"wavelength_nm": 400, "reflectance_percent": 47}, "interband_ε2": {"0.5 eV": 76, "0.75 eV": 54, "1 eV": 38, "1.25 eV": 24, "1.5 eV": 28, "2 eV": 24, "3 eV": 14, "5 eV": 6.1}, "colour_CIELAB": {"L*": 80, "a*": -3, "b*": 5, "C*": 6}, "sunlight_absorbed_by_an_opaque_piece_percent": 43, "daylight_through_a_10_nm_film_percent": 20, "absorption_of_a_small_sphere_in_water_um2_per_um3": {"400 to 700 nm": 14, "700 to 1350 nm": 4.5}, "mean_interband_ε2_from_800_to_2500_nm": 43}, "ground_state": {"method": "r²SCAN", "program": "dft", "energy_above_hull_meV_per_atom": 80, "magnetic_order": "ferromagnetic"}, "notes_on_the_results": {"notes": ["The mean ε₁ first rises through zero at 0.10 eV, but with an ε₂ of 207 that is too damped to count as a plasmon. The lowest zero that is sharp, or has little loss, is the plasmon at 15.23 eV.", "Up to 8 eV, the mean ε₂ of the transitions between bands has local peaks of 32 at 1.6 eV and 6.6 at 6.4 eV. It is already over 1 at 0.3 eV, the lowest energy that is looked at, so no onset is given. A clear window, in which it stays under 1 just above the plasmon, is looked for only where the plasmon lies under 5 eV.", "The absorption of a small sphere of it in water has no strong, clear peak between 0.5 and 5 eV, but rises to 86 μm² per μm³ by 5 eV. The sphere's plasmon needs ε₁ near −3.5 and a small ε₂.", "The remaining notes are on the crystal's structure and ground state.", "DFT often gives a metal weak moments that the real one lacks, so this one's may not be real."]}, "run_times": {"this_property": ["r²SCAN single point with independent-particle optics (9 atoms, 9×9×9 k-mesh, 146 bands, k·p interpolation between the k-points, spin-polarised): 1.9 min on 4 vCPUs (AMD EPYC)."]}}